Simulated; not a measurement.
{"formula": "In9Ga2Sn", "space_group": "P4/mmm", "property": "Mössbauer parameters", "of": {"nucleus": "119Sn"}, "method": {"name": "r²SCAN", "program": "dft", "known_error": "In our tests its isomer shifts missed 27 measured ones by 0.12 mm/s on average, and its splittings were typically a quarter off, and too large for tin(II)."}, "notes": ["The parameters are for atoms at rest. Velocities are for the γ ray of 23.87 keV. The splitting has the sign of eQVzz, for the excited level's tabulated quadrupole moment Q of −132 mb (Stone, IAEA, INDC(NDS)-0833, 2021).", "The isomer shift is against CaSnO₃ or SnO₂, from the density at the nucleus by a straight line that is fitted to the measured shifts of 27 sites. How well it ranks similar crystals hasn't been tested.", "Spin–orbit coupling is left out, which can move the gradients at and beside In and Sn. In our tests it moved some heavy elements' by next to nothing, and Bi's in Bi₂Se₃ by over half.", "The remaining notes are on the crystal's structure and ground state.", "r²SCAN puts grey tin, the reference for Sn, about 0.1 eV per atom too far below white tin, the metal (against the real difference in Mehl et al., arXiv:2010.07168). So a metal's formation energy can be about 0.1 eV too high for each Sn atom, as our fit to measured intermetallics also finds, with a wide scatter. That changes its energy above the hull only where elemental Sn is a competing phase."], "values": {"sites": {"Sn": {"isomer_shift_mm_per_s": 2.83, "quadrupole_splitting_mm_per_s": -0.48, "Vzz_1e21_V_per_m2": 5.82, "asymmetry": 0.02, "Vzz_axis": "along c"}}}, "structure": {"cell": {"a": 4.519, "c": 14.726}, "sites": [["In", "1a", 0, 0, 0], ["In", "2e", 0, 0.5, 0.5], ["In", "2g", 0, 0, 0.3381], ["In", "4i", 0, 0.5, 0.176], ["Ga", "2h", 0.5, 0.5, 0.3406], ["Sn", "1c", 0.5, 0.5, 0]], "relaxed_in": "r²SCAN", "starting_structure": "a calculated one from the Alexandria database"}, "ground_state": {"method": "r²SCAN", "program": "dft", "energy_above_hull_meV_per_atom": 60, "magnetic_order": "none"}, "notes_on_the_results": {"notes": ["By Löwdin's projections, Sn's valence shell holds 1.57 s and 2.27 p electrons, of which the p orbital along the axis of Vzz holds 0.72 electrons, and the two across it 0.78 each on average. These counts move charge from anions to cations, so they compare only between sites with like neighbours, and to about 0.03 electron. In our tests an imbalance of under 0.2 electron followed the gradient poorly. In a few test crystals an s electron was worth about +3.6 mm/s of shift, and a p electron −0.4.", "The remaining notes are on the crystal's structure and ground state.", "The crystal's relaxation began in space group P2/m with 12 atoms in the primitive cell, and ended within 0.03 Å of the higher symmetry of space group P4/mmm."]}, "run_times": {"this_property": ["r²SCAN single point with electric field gradients, 2 runs (12 atoms): 15 s (288 k-points) and 28 s (600 k-points) on 16 vCPUs (Intel Xeon).", "r²SCAN single point (12 atoms, 324 k-points): 31 s on 16 vCPUs (Intel Xeon).", "Together these used 20 vCPU-minutes."]}}